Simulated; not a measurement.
{"formula": "Gd(OH)2I", "space_group": "P2_1/m", "property": "effective masses", "method": {"name": "r²SCAN+rVV10 without spin–orbit coupling or phonons, as the bare bands' conductivity masses, averaged over each edge's carriers at 300 K", "program": "The DFT code and BoltzTraP2 26.3.1"}, "notes": ["The layers lie in the ab plane.", "A carrier's mass is the harmonic mean over directions.", "The distance to the next band is the least at one k-point, among the states within 0.1 eV of the edge.", "The masses are averaged over magnetic domains.", "Spin–orbit coupling on its heavy atoms can change the masses markedly.", "The moments are held in their order, which a real crystal may have lost at 300 K. Another order, even of nearly the same energy, can halve or double a heavy mass.", "Values are capped at 50 mₑ. A heavier mass is only rough, and the interpolation's noise can make it far too light.", "The remaining notes are on the crystal's structure and ground state.", "The gap in r²SCAN+rVV10 is typically 20 to 30% too narrow, by our tests.", "With spin–orbit coupling a gap in r²SCAN+rVV10 is usually too narrow, so it needn't be nearer the real one than the gap without.", "r²SCAN+rVV10 can choose the wrong magnetic order, or give one to a crystal that really has none."], "caution": "Some of these results are doubtful; see the notes after them.", "structure": {"cell": {"a": 6.342, "b": 3.86, "c": 7.448, "beta": 109.44}, "sites": [["Gd", "2e", 0.2081, 0.25, 0.3997], ["O", "2e", 0.0555, 0.25, 0.6468], ["O", "2e", 0.6071, 0.25, 0.4314], ["H", "2e", 0.1591, 0.25, 0.7764], ["H", "2e", 0.612, 0.25, 0.3028], ["I", "2e", 0.7198, 0.25, 0.9248]], "relaxed_in": "r²SCAN+rVV10", "starting_structure": "a calculated one, made by putting other elements into a structure from the Materials Project or the Crystallography Open Database and relaxing it with the learned potential PET-OMat"}, "values": {"electron_mass_mₑ": "over 50", "electron_masses_by_direction_mₑ": {"along b": "over 50", "at 19° from the normal to the bc plane": "over 50", "at 19° from c": "over 50"}, "electron_mass_within_layers_mₑ": "over 50", "electron_density_of_states_mass_mₑ": 43, "effective_density_of_conduction_states_at_300_K_per_cm3": 7.1e+21, "distance_to_the_next_conduction_band_of_its_spin_eV": 0.0, "hole_mass_mₑ": 0.86, "hole_masses_by_direction_mₑ": {"along b": 0.37, "at 7° from a": 1.6, "at 7° from the normal to the ab plane": 6.0}, "hole_mass_within_layers_mₑ": 0.6, "hole_density_of_states_mass_mₑ": 1.4, "effective_density_of_valence_states_at_300_K_per_cm3": 4.1e+19, "distance_to_the_next_valence_band_of_its_spin_eV": 0.04}, "ground_state": {"method": "r²SCAN+rVV10", "program": "dft", "energy_above_hull_meV_per_atom": 0, "magnetic_order": "antiferromagnetic"}, "notes_on_the_results": {"notes": ["Electrons: 150 mₑ along b, 180 at 19° from the normal to the bc plane and 260 at 19° from c, with a harmonic mean of 180. Within the layers the mass runs from 150 mₑ along b to 200 along a, with a harmonic mean of 170. Their density-of-states mass, with all bands and valleys, is 43.1 mₑ. At the edge's own wavevector, the next band of its spin lies 0.02 eV higher. Among the states within 0.1 eV of the edge, that vertical distance falls to zero.", "The conduction bottom is probably gadolinium's empty 4f level, as it chiefly was in 161 of the 162 similar crystals with such heavy electrons whose edges we analysed. The electrons' masses then depend strongly on where that level falls, and in one repeat a second code's was nearly three times as heavy.", "The magnetic cell is twice as large as the crystal's primitive cell. That folds the bands, so the next band can be the same one, brought from another wavevector."], "on_the_method": {"known_error": "We have no test on magnets or on bands as narrow as its electrons', whose masses depend strongly on the functional, and whose real carriers often hop as small polarons."}}, "run_times": {"this_property": ["r²SCAN+rVV10 single point with band energies, 6 runs (24 atoms, 120 k-points, spin-polarised): from 21 s (bands at 1 k-point) to 2.2 min (bands at 297 k-points) on 16 vCPUs (Intel Xeon), summing to 7.5 min.", "BoltzTraP2, band interpolation and Boltzmann transport (24 atoms, 32 bands, 608 irreducible k-points): 17 s on 4 vCPUs (AMD EPYC).", "Together these used 2.0 vCPU-hours."]}}